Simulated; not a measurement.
{"formula": "AgMoAsO6", "space_group": "P-31c", "property": "Bader charges", "method": {"name": "r²SCAN, with Bader's analysis of the density", "program": "our DFT code", "known_error": "In our tests on over 100 crystals, our DFT code's and VASP's mean charges of an element differed by 0.01 e in the median, and by about 0.3 e at most, in perchlorates, where our DFT code's match a calculation with all the electrons."}, "notes": ["A Bader charge is not an oxidation state: in a salt it's usually smaller, and in an alloy it also counts how the atoms share the space.", "Our own script averages the atoms' charges, and gives any maximum of the density on a bond between two like atoms of a non-metal or metalloid to those atoms.", "The remaining notes are on the crystal's structure and ground state.", "r²SCAN puts Cu's and Ag's filled d levels too high, so such a compound's gap is typically 0.8 to 1.5 eV too narrow, and can close."], "caution": "The crystal's structure or ground state is in some doubt; see the notes after the results.", "values": {"mean_charges_e": {"Ag": 0.86, "Mo": 2.82, "As": 2.86, "O": -1.09}, "mean_basin_volumes_Å3": {"Ag": 17.9, "Mo": 8.8, "As": 6.0, "O": 13.1}}, "structure": {"cell": {"a": 5.046, "c": 10.106}, "sites": [["Ag", "2b", 0, 0, 0], ["Mo", "2c", "1/3", "2/3", 0.25], ["As", "2d", "2/3", "1/3", 0.25], ["O", "12i", 0.0126, 0.3906, 0.6471]], "relaxed_in": "r²SCAN", "starting_structure": "a calculated one from the Alexandria database"}, "ground_state": {"method": "r²SCAN", "program": "our DFT code", "energy_above_hull_meV_per_atom": 99, "magnetic_order": "none"}, "notes_on_the_results": {"notes": ["The remaining notes are on the crystal's structure and ground state.", "Another structure of this formula, one from the Materials Project in space group P2_12_12_1, lies 99 meV per atom below the crystal."]}, "run_times": {"this_property": ["Our DFT code, r²SCAN single point with Bader charges (18 atoms, 500 k-points): 17 s on 16 vCPUs (Intel Xeon)."]}}